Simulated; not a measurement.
{"film": "amorphous In–Ga–Zn oxide (In:Ga:Zn = 4:2:3)", "defect": "an oxygen vacancy", "method": "Plane-wave PAW DFT in VASP 6.6.1, with the potentials In_d, Ga_d_GW, Zn, O and H, at 450 eV, in a periodic amorphous cell of about 72 metal atoms, made self-consistent at the one k-point (¼, ¼, ¼). Each run begins with a rough one in PBEsol, which in a charged cell gives a BRMIX warning, as it starts from neutral atoms. Every run is a single point at a structure that r²SCAN relaxed in our DFT code, in a cell that a learned potential had quenched. A defect's structure is a minimum from a search about one site. It needn't be the lowest there, nor its charge the stable one. The cell has one defect for about 100 O, and a uniform background cancels any charge. Its O are matched to the perfect film's by the least movement, which also names any vacant site, and a distance from the defect is from the nearest of that site and its H. The O K edge is the absorption of X-rays by one O's 1s electron, in the dipole approximation, as the mean of three polarisations. The cell is made self-consistent, without spin, with a whole 1s electron or half of one taken from that O and from the cell, in the meta-GGA r²SCAN or LAK. With that density held, the empty levels are found at four special k-points. A line's energy is its level, plus the cost in total energy of the whole hole in the same functional, plus one constant for each method, which puts crystalline ZnO's highest peak at 537.6 eV, the median of seven published spectra, which span 1.1 eV. Lines are Gaussians, 1 eV wide at half height, and there are no vibrations or excitations of a second electron. Everything is for 528 to 548 eV. The edge is where the cross-section first reaches 0.25 Mb, the mean energy is weighted by it, and a peak is a maximum that stands out by 3% of the highest. An initial-state shift is the depth of r²SCAN's 1s level with no hole, less the mean in the perfect cell. For that, the levels of the half of the atoms that lie furthest from the defect are aligned with the perfect cell's. The O is the hydroxyl's, or at a vacancy the one within 4 Å whose level the vacancy changes most, up or down. It's compared with the O at the same site of the perfect film. A film's spectrum would be the mean over all its O. The initial-state shifts aren't corrected for the charged defect's periodic images or background. In, Ga and Zn count as bonded to O within 2.65, 2.35 and 2.5 Å, and to H within 2.45, 2.2 and 2.25, and H to O within 1.3.", "film's_making": "The film is modelled by 6 cubic, periodic and stoichiometric cells of 168 atoms, with no surface and no hydrogen of their own. A learned potential cooled each from a melt, at 10 K/ps from 1,900 to 700 K, at no pressure. 2 more of this film's cells were dropped for beginning to crystallise. r²SCAN relaxed the cells to zero pressure, though a cube keeps a shear stress of about 1 GPa, and aged them: it put a vacancy (neutral, and +2) or a proton at each O, or a hydride beside each metal atom, relaxed, undid that and relaxed again, and kept any form that was over 0.04 eV lower with no O–O or metal–metal bond. A wider search can still find lower ones. A sputtered or ALD film isn't made so, and its structure may differ.", "known_errors": "At three sites in r²SCAN with a whole hole, a 3×3×3 mesh in place of the four k-points changed the cross-section by 1% on average, and moved the edge and peaks by at most 0.1 eV, though a faint peak can come or go. No larger cell was tried, and no second code has repeated a spectrum.", "lab_check": "Six measured peaks of crystalline β-Ga₂O₃, In₂O₃ and Mg(OH)₂ were compared with our nearest ones. On the scale that we had fixed beforehand, from the highest peaks of ZnO and MgO, r²SCAN's with a whole hole were 1.0 eV off on average, or 30% of the peaks' spacing, which misses our bar of 15%. That matched different peaks of MgO, so after seeing the spectra we set the scale here on ZnO alone. On it the miss is 0.5 eV (15%) with a whole hole in either functional, which is no fresh test. Half a hole does as well on the oxides, but gives no separate first peak in the hydroxide. The heights weren't checked, and we found no measured spectrum of a film like these or of a defect.", "series": "O K edges: oxygen vacancies in amorphous In–Ga–Zn oxide (In:Ga:Zn = 4:2:3)", "cell": {"name": "cell 6, site 97", "atoms_with_no_defect": "In32 Ga16 Zn24 O96", "side_Å": 13.03, "film's_density_g/cm³": 6.04}, "charge": "+2", "metals_about_the_vacant_site_in_the_perfect_film": "InGaZn", "atoms_within_4_Å_of_the_defect_or_described_below,_by_their_numbers_in_this_cell,_xyz_in_Å": "the vacant site: 0.00 0.00 0.00; In 20: 0.67 0.53 -2.18; Zn 50: 1.58 1.79 1.30; Zn 52: -1.52 2.27 0.09; O 119: -0.21 2.22 1.60; O 117: -0.19 2.34 -1.47; O 148: 2.54 -0.18 -1.43; O 78: -1.56 -0.91 2.42; O 107: 0.02 -2.95 -0.96; O 154: -2.13 0.64 -2.25; O 155: 2.08 -2.01 1.29; Ga 35: -2.94 -0.57 1.22; O 132: -2.67 1.28 1.39; O 149: -2.93 -1.45 -0.33; Ga 33: 0.94 -3.24 0.61; In 29: -1.21 1.10 3.06; O 123: -0.02 -1.02 -3.40; O 89: 2.31 2.68 -0.50; O 94: 3.24 0.92 1.48; In 21: 3.66 -1.10 0.33; In 6: -2.06 -3.38 -0.58", "about_this_form": ["The film doesn't go back once this defect is undone, so its changes include a lasting rearrangement."], "O": "atom 117", "is": "the most changed O within 4 Å", "neighbours_(and_how_many_O_each_metal_has)": "Ga at 2.04 Å (5 O), Zn at 2.06 Å (4 O), In at 2.11 Å (4 O), In at 2.26 Å (6 O)", "from_the_defect_Å": 2.77, "in_the_perfect_film": "Ga at 1.97 Å (5 O), Zn at 2.06 Å (5 O), In at 2.17 Å (6 O), In at 2.20 Å (5 O)", "moved_from_there_Å": 0.14, "initial-state_shift_in_r²SCAN_eV": 0.42, "of_which_the_change_from_the_perfect_film_eV": 0.5, "absorption_in_the_perfect_film": {"cross-section_in_Mb_at_every_0.5_eV_from_528_eV": {"r²SCAN, whole hole": "0.00 0.00 0.00 0.00 0.01 0.03 0.07 0.16 0.30 0.49 0.73 0.93 1.05 1.03 0.79 0.58 0.50 0.46 0.49 0.60 0.74 0.74 0.68 0.67 0.71 0.77 0.78 0.71 0.64 0.59 0.55 0.50 0.46 0.41 0.35 0.31 0.31 0.30 0.31 0.32 0.32", "r²SCAN, half a hole": "0.00 0.00 0.00 0.01 0.02 0.06 0.13 0.22 0.33 0.49 0.72 0.95 1.06 1.03 0.87 0.73 0.60 0.55 0.59 0.70 0.80 0.77 0.73 0.77 0.85 0.90 0.89 0.88 0.86 0.82 0.75 0.67 0.58 0.47 0.42 0.38 0.36 0.36 0.38 0.38 0.37", "LAK, whole hole": "0.00 0.00 0.00 0.00 0.01 0.03 0.08 0.17 0.30 0.48 0.72 0.93 1.04 0.99 0.73 0.55 0.48 0.43 0.46 0.57 0.71 0.70 0.64 0.63 0.66 0.72 0.74 0.69 0.63 0.59 0.55 0.50 0.45 0.40 0.35 0.32 0.30 0.29 0.30 0.31 0.31"}, "peaks_in_eV_(and_Mb)": {"r²SCAN, whole hole": "534.2 (1.07), 538.2 (0.76), 540.8 (0.78)", "r²SCAN, half a hole": "534.1 (1.07), 538.1 (0.80), 540.6 (0.90)", "LAK, whole hole": "534.1 (1.05), 538.2 (0.72), 540.8 (0.75)"}, "edge_eV": {"r²SCAN, whole hole": 531.84, "r²SCAN, half a hole": 531.66, "LAK, whole hole": 531.84}, "mean_energy_eV": {"r²SCAN, whole hole": 538.8, "r²SCAN, half a hole": 539.03, "LAK, whole hole": 538.8}}, "absorption_with_the_defect": {"cross-section_in_Mb_at_every_0.5_eV_from_528_eV": {"r²SCAN, whole hole": "0.00 0.00 0.00 0.00 0.05 0.20 0.31 0.31 0.39 0.58 0.71 0.79 0.86 0.94 0.81 0.53 0.45 0.47 0.46 0.52 0.65 0.71 0.70 0.69 0.69 0.69 0.75 0.74 0.62 0.48 0.41 0.44 0.48 0.45 0.40 0.36 0.32 0.30 0.29 0.30 0.33", "r²SCAN, half a hole": "0.00 0.00 0.00 0.01 0.09 0.24 0.36 0.43 0.52 0.63 0.74 0.82 0.94 1.04 0.86 0.65 0.58 0.53 0.54 0.64 0.73 0.76 0.77 0.78 0.78 0.85 0.94 0.91 0.77 0.61 0.57 0.61 0.58 0.52 0.46 0.41 0.36 0.34 0.36 0.40 0.40", "LAK, whole hole": "0.00 0.00 0.00 0.01 0.10 0.27 0.29 0.28 0.39 0.58 0.68 0.74 0.83 0.91 0.74 0.51 0.46 0.46 0.45 0.53 0.63 0.66 0.65 0.65 0.65 0.65 0.70 0.70 0.60 0.49 0.43 0.45 0.48 0.44 0.39 0.36 0.32 0.30 0.29 0.31 0.33"}, "peaks_in_eV_(and_Mb)": {"r²SCAN, whole hole": "534.5 (0.94), 541.2 (0.76), 544.0 (0.48)", "r²SCAN, half a hole": "534.4 (1.04), 541.1 (0.95), 543.6 (0.61)", "LAK, whole hole": "530.7 (0.31), 534.4 (0.91), 541.2 (0.71), 544.0 (0.48)"}, "edge_eV": {"r²SCAN, whole hole": 530.64, "r²SCAN, half a hole": 530.54, "LAK, whole hole": 530.42}, "mean_energy_eV": {"r²SCAN, whole hole": 538.59, "r²SCAN, half a hole": 538.71, "LAK, whole hole": 538.58}}, "change_from_the_perfect_film_eV": {"edge": {"r²SCAN, whole hole": -1.2, "r²SCAN, half a hole": -1.12, "LAK, whole hole": -1.42}, "mean energy": {"r²SCAN, whole hole": -0.21, "r²SCAN, half a hole": -0.32, "LAK, whole hole": -0.22}}, "run_times": ["r²SCAN ground state, with core levels and field gradients, in VASP, 2 runs (167 to 168 atoms): 496 to 617 s each on 16 vCPUs (AMD EPYC).", "r²SCAN single point with a core hole, and its absorption at that density, in VASP, 2 runs (167 to 168 atoms): 2,160 to 2,431 s each on 16 vCPUs (Intel Xeon).", "r²SCAN single point with half a core hole, and its absorption at that density, in VASP, 2 runs (167 to 168 atoms): 1,781 to 2,302 s each on 16 vCPUs (Intel Xeon).", "LAK single point with a core hole, and its absorption at that density, in VASP, 2 runs (167 to 168 atoms): 2,855 to 4,506 s each on 16 vCPUs (AMD EPYC).", "LAK ground state, with core levels and field gradients, in VASP, 2 runs (167 to 168 atoms): 709 to 903 s each on 16 vCPUs (AMD EPYC, Intel Xeon)."]}